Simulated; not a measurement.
{"material": "amorphous In₁₇Sb₉S₇₄", "family": "infrared chalcogenide glasses", "design": {"base": "S", "second": "In", "second_percent": 17, "third": "Sb", "third_percent": 9, "fourth": null, "fourth_percent": 0}, "nominal_atomic_percent": {"In": 17.0, "S": 74.0, "Sb": 9.0}, "method": "One cell of this glass. A learned potential (a NEP) made a melt of about 100 atoms at 1400 K. The DFT code then cooled it on r²SCAN+rVV10's own forces, from 1200 to 300 K at 14 K/ps under 0.3 GPa, at Γ, with large-core PAW datasets, a cutoff of 300 eV, a smearing of 0.15 eV, steps of 7 fs and a loose convergence of the electrons. It then relaxed the atoms and the volume at 0 K, with its usual datasets. One cell's values scatter about the glass's. The load was chosen to bring six trial glasses near their measured densities when a learned potential cooled them. So fast a quench leaves more disorder than a real glass has, and the composition may really crystallise or unmix. The DFT code calculated the cells in r²SCAN+rVV10 at Γ, without spin. A cell counts as relaxed if no force is over 0.15 eV/Å. A learned potential proposes how the ions follow a strain or a field, and directions in which it slides are pinned. That can leave one cell's modulus a fifth too high. The moduli are Voigt's averages, an upper bound. Neighbours are counted within 0.4 Å of the sum of their covalent radii but not across four-membered rings, and their means are over the atoms. The mean bond length averages each kind of bond's median. The formation energy is from the elements' crystals, in the same build and at the same cutoff but on their own k-meshes, with no correction. The electrons' responses are plain r²SCAN's. ε∞ and the Born charges are by perturbation theory, on a shifted 2×2×2 mesh. The spectrum is the DFT code's, of independent electrons on a 2×2×2 mesh, with the empty bands raised by HSE06's shift. Tauc's line is fitted where α is 100,000 to 400,000 per cm. The index is at 1550 nm, from that spectrum alone. The index leaves out the defects' absorption, below the Tauc gap or under 0.25 eV in r²SCAN. From that cut up to the foot of the range of Tauc's fit, or to 0.2 eV above the cut if that is higher, ε₂ is capped by a curve of Tauc's form, (1 − cut/E)², which is scaled to meet the spectrum there, so that ε₂ falls to zero with no step. That shape is a choice. The cut, and the share of ε₂ that the cap keeps, are the whole glass's. A nearly gapless cell's index can be a fifth from the others'. In plain r²SCAN this cell's gap is 1.90 eV at Γ, but 1.77 eV on the spectrum's mesh, so a gap at Γ overstates its band gap.", "check_against_measurements": "None of these values has been checked against measurements.", "atoms_in_the_cell": {"In": 17, "S": 74, "Sb": 9}, "density_g_per_cm3": 3.313, "youngs_modulus_gpa": null, "mean_coordination": 2.72, "mean_bond_length_angstrom": 2.393, "formation_energy_ev_per_atom": -0.274, "static_dielectric_constant": 11.549, "refractive_index": 2.326, "tauc_gap_ev": 2.29, "bulk_modulus_gpa": null, "shear_modulus_gpa": null, "electronic_dielectric_constant": 5.819, "hse06_gap_between_levels_at_gamma_ev": 2.508, "failures": [], "structure_relaxed_by_dft": {"cubic_cell_side_angstrom": 13.954, "positions_angstrom": {"In": [[0.381, 4.989, 5.601], [12.906, 5.057, 1.506], [11.442, 3.427, 5.018], [5.397, 8.709, 8.643], [3.596, 8.507, 5.358], [8.968, 1.929, 10.674], [0.292, 8.549, 7.859], [9.666, 2.725, 1.663], [12.987, 12.493, 10.578], [10.228, 6.879, 3.118], [5.802, 11.907, 5.853], [7.526, 7.864, 5.091], [3.485, 7.827, 1.438], [4.918, 9.972, 12.366], [11.065, 7.133, 6.637], [7.284, 5.525, 1.005], [11.212, 0.445, 12.931]], "S": [[2.034, 8.041, 13.451], [2.208, 1.21, 3.729], [5.764, 9.591, 4.694], [1.787, 2.994, 0.753], [1.503, 1.191, 5.641], [5.455, 11.199, 8.278], [5.29, 9.505, 0.849], [12.55, 7.643, 2.015], [7.93, 11.695, 2.513], [11.358, 10.802, 1.944], [8.848, 0.198, 12.289], [2.782, 4.705, 5.813], [11.739, 1.729, 0.979], [4.693, 6.889, 7.082], [13.403, 7.266, 5.663], [9.998, 1.608, 4.126], [10.818, 12.294, 9.45], [6.36, 4.058, 12.119], [11.032, 1.736, 9.166], [2.921, 11.631, 12.468], [1.402, 1.147, 8.969], [0.383, 10.229, 10.203], [12.864, 12.588, 13.001], [9.907, 4.053, 11.643], [3.78, 8.7, 10.507], [8.067, 6.945, 12.883], [7.608, 3.162, 8.937], [5.811, 0.256, 2.157], [2.05, 2.901, 10.175], [3.305, 4.327, 3.846], [6.579, 11.676, 11.768], [11.831, 8.981, 8.331], [1.414, 1.701, 13.187], [5.504, 3.025, 9.097], [12.921, 3.406, 7.026], [7.809, 8.304, 8.285], [3.913, 2.366, 3.818], [4.713, 5.653, 0.782], [2.378, 7.51, 3.546], [12.351, 1.32, 10.714], [2.365, 9.65, 7.174], [4.906, 2.342, 7.287], [11.372, 8.068, 0.255], [8.159, 12.598, 5.725], [4.9, 0.275, 7.532], [4.72, 13.383, 0.611], [1.345, 13.653, 10.365], [0.377, 6.256, 8.919], [8.79, 9.858, 9.231], [13.453, 3.744, 3.58], [0.651, 6.324, 10.972], [7.855, 7.415, 2.541], [8.365, 10.71, 0.769], [2.943, 2.128, 11.771], [6.312, 7.589, 12.002], [8.192, 1.898, 5.163], [10.227, 5.709, 8.546], [13.847, 11.708, 5.12], [3.601, 12.334, 4.902], [10.445, 5.083, 1.247], [1.905, 10.994, 1.897], [12.425, 8.383, 12.558], [13.2, 12.303, 6.993], [8.297, 0.49, 6.63], [7.322, 3.186, 1.627], [12.777, 6.366, 11.836], [9.932, 5.342, 5.082], [10.26, 11.441, 0.327], [1.044, 4.846, 0.235], [13.026, 13.02, 3.743], [9.868, 8.727, 5.035], [7.775, 13.684, 1.945], [11.142, 12.301, 3.381], [6.422, 6.014, 6.341]], "Sb": [[8.057, 5.301, 10.677], [7.439, 11.965, 9.554], [11.94, 4.218, 9.31], [4.299, 11.468, 2.118], [4.598, 5.713, 12.279], [1.107, 10.3, 13.636], [11.008, 11.115, 7.348], [2.602, 13.296, 6.895], [2.59, 11.16, 9.961]]}}, "notes_on_the_results": {"why_null": "Values of youngs_modulus_gpa, bulk_modulus_gpa and shear_modulus_gpa that aren't known to be sound are left out."}, "run_times": ["melt and quench on a learned NEP in LAMMPS, and an anneal on PET-MAD-S 1.6, of which only 4 hot melts are used here, 6 runs (100 atoms): 1,574 to 1,807 s each on 4 vCPUs (AMD EPYC).", "r²SCAN+rVV10 dynamics in the DFT code, for one of a quench's four stages, 16 runs (100 atoms): 273 to 423 s each on one H100.", "r²SCAN+rVV10 relaxation, 4 runs (100 atoms): 67 to 193 s each on 8 vCPUs (AMD EPYC, Intel Xeon).", "r²SCAN optical spectrum and HSE06 levels in the DFT code, 4 runs (100 atoms): 75 to 227 s each on 16 vCPUs (AMD EPYC, Intel Xeon).", "r²SCAN+rVV10 elastic constants in the DFT code, with the ions' moves proposed by the learned potential PET-MAD-S 1.6, 4 runs (100 atoms): 199 to 460 s each on 16 vCPUs (AMD EPYC, Intel Xeon).", "r²SCAN response to a field in the DFT code, 4 runs (100 atoms): 16 to 20 s each on one H100.", "r²SCAN+rVV10 force constants in the DFT code, along moves proposed by the learned potential PET-MAD-S 1.6, 4 runs (100 atoms): 138 to 312 s each on 16 vCPUs (AMD EPYC, Intel Xeon)."]}